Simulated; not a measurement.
{"formula": "In2AsP", "space_group": "I-42d", "property": "surface energy and band edges", "of": {"face": "(0 0 1)", "termination": "half a plane of In, with AsP at 1.50 Å beneath it as cut"}, "method": {"name": "r²SCAN+rVV10 on a slab, with HSE06 for the band edges that are marked so", "program": "dft", "known_error": "In our tests on ten faces, ionisation energies were on average 0.4 eV off in HSE06 and 0.8 in r²SCAN, and up to 1.1 and 1.7 too low (MgO), and seven faces' affinities 0.3 and 0.4 eV off on average, and up to 0.9 and 1.2; the surface energy is untested."}, "notes": ["The cut leaves half of one plane on each side, and a face that ends in a whole plane can have very different values.", "The cut breaks 5.6 In–As (2.63 Å) and 5.6 In–P (2.55 Å) bonds per nm², for the two new faces together.", "The slab is bare and stoichiometric. A learned potential (PET-OMat) chose its cut and starting positions, from which r²SCAN+rVV10 relaxed it, with its middle held. A reconstruction may have been missed."], "caution": "Some of these results are doubtful; see the notes after them.", "structure": {"cell": {"a": 5.984, "c": 11.958}, "sites": [["In", "8d", 0.2606, 0.25, 0.125], ["As", "4a", 0, 0, 0], ["P", "4b", 0, 0, 0.5]], "relaxed_in": "r²SCAN+rVV10", "starting_structure": "a calculated one from the Alexandria database", "slab": {"atoms": 32, "thickness_A": 23.9, "surface_cell": {"a": 5.98, "b": 5.98, "gamma": 90.0}}}, "values": {"surface_energy_J_per_m2": 0.97, "ionisation_energy_eV": 4.85, "electron_affinity_eV": 4.26, "ionisation_energy_hse06_eV": 4.98, "electron_affinity_hse06_eV": 4.07, "gap_at_face_eV": 0.59, "tensile_surface_stress_averaged_over_directions_N_per_m": 0.3, "outer_atoms_move_out_from_slab_middle_A": {"In": -1.16}}, "ground_state": {"method": "r²SCAN+rVV10", "program": "dft", "energy_above_hull_meV_per_atom": 2, "magnetic_order": "none"}, "notes_on_the_results": {"notes": ["Relaxing moves In atoms by up to 1.2 Å, so the values are of a face that has rearranged, and may no longer end as it was cut.", "The remaining notes are on the crystal's structure and ground state.", "At its size, the gap in r²SCAN+rVV10 is typically 20 to 40% too narrow, by our tests, and can be under half the real one."]}, "run_times": {"this_property": ["The learned potential PET-OMat, first guess at the structure, which DFT may not use (8 atoms): 9 s on 4 vCPUs (AMD EPYC).", "The learned potential PET-OMat, screening and relaxations of candidate slabs, 3 runs (at most 128 atoms): from 65 s (1 face) to 5.8 min (13 faces) on 16 vCPUs, summing to 8.1 min.", "r²SCAN+rVV10 relaxation in a fixed cell, 6 runs (cell with vacuum): from 28 s (24 atoms, 16 k-points, 4 steps) to 2.0 min (64 atoms, 8 k-points, 7 steps) on 16 vCPUs (AMD EPYC), summing to 6.3 min.", "r²SCAN+rVV10 single point, 10 runs: from 21 s (24 atoms, 25 k-points, cell with vacuum) to 7.8 min (64 atoms, 50 k-points, cell with vacuum) on 16 vCPUs (AMD EPYC), summing to 16 min.", "r²SCAN+rVV10 single point, 5 runs: from 12 s (8 atoms, 128 k-points) to 50 s (24 atoms, 9 k-points, cell with vacuum) on 4 vCPUs (AMD EPYC), summing to 2.6 min.", "r²SCAN+rVV10 single point with band energies, 3 runs (cell with vacuum): from 51 s (32 atoms, 25 k-points, bands at 28 k-points) to 4.0 min (64 atoms, 15 k-points, bands at 22 k-points) on 16 vCPUs (AMD EPYC), summing to 6.0 min.", "r²SCAN+rVV10 single point with band energies, 2 runs (8 atoms, bands at 1 k-point): 8 s (75 k-points) and 10 s (5×5×5 k-mesh) on 4 vCPUs (AMD EPYC).", "HSE06 single point (8 atoms, 75 k-points): 15 s on 16 vCPUs (AMD EPYC).", "HSE06 single point, 3 runs (cell with vacuum): from 5.8 min (24 atoms, 9 k-points) to 47 min (48 atoms, 6 k-points) on 16 vCPUs (AMD EPYC), summing to 59 min.", "Together these used 26 vCPU-hours.", "These runs were for 3 cuts of its faces together."]}}